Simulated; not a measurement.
{"series": "recombinative desorption, as the site changes (reaction: Cl* + H* → HCl(g); crystal: Si; face: (001)-2×1; cover of the other sites: none; a guest atom: with one P atom in the nearest like top site that isn't bonded to the site)", "what_changes": "the site", "about": "These values are gathered from the members' own records, and the series may have further members that aren't given here. A pair of members is compared in the methods that have both. The methods disagree on it if two put it in opposite orders, each by more than any stated margin, and it's otherwise too close to tell if one is within that margin. Signs are counted likewise. A percentage is null where the mean size is within the margin. Agreement between methods doesn't show that they're right.", "quantities": [{"quantity": "the largest rise on the whole way from the reactants to the products, any desorption included, in eV", "methods_and_checks": ["Plane-wave PAW DFT on slabs in the DFT code, with no zero-point terms. A learned potential proposed the structures, r²SCAN+rVV10 converged them, and any other method is a single point on those. This sort of step missed our check against measurements. Against 6 measured barriers to the desorption of H₂ from Si, Ge and diamond, and of HCl and HBr from Ge, with zero-point terms added and the lowest of our mechanisms for each, r²SCAN+rVV10 was off by 0.33 eV on average (15% of their mean size), and too high in 4. On the same structures the error was 0.34 eV (15%) in HSE06-D3(BJ), 0.43 eV (19%) in rev-vdW-DF2, 0.49 eV (21%) in RPBE. Of 8 differences over 0.3 eV between those cases, r²SCAN+rVV10 had the right sign in 8, and was off by 0.63 eV (39%) on average. Most of the references rest on desorption peaks with an assumed prefactor, and are uncertain by about 15%. The largest misses, on diamond, are each for one mechanism. RPBE has no dispersion term, so can put a state that dispersion binds, as it does a large adsorbed molecule, far too high. The methods' agreement is therefore also counted without it."], "members": [{"member": "at neighbouring atoms of two dimers in one row (Si–Cl and Si–H)", "note": "No saddle was found. Its own record lists a doubt.", "r²SCAN+rVV10": 2.86, "HSE06-D3(BJ)": 2.74, "rev-vdW-DF2": 2.43, "RPBE": 2.12}, {"member": "at the two atoms of one dimer (Si–Cl and Si–H)", "note": "No saddle was found.", "r²SCAN+rVV10": 2.95, "HSE06-D3(BJ)": 2.88, "rev-vdW-DF2": 2.69, "RPBE": 2.38}], "agreement": {"margin": 0.03, "all methods but RPBE": {"on_each_member's_sign": {"agree": 2, "disagree": 0}, "on_each_pair's_order": {"agree": 1, "disagree": 0}}, "all methods": {"on_each_member's_sign": {"agree": 2, "disagree": 0}, "on_each_pair's_order": {"agree": 1, "disagree": 0}}, "HSE06-D3(BJ) against r²SCAN+rVV10": {"on_each_member's_sign": {"agree": 2, "disagree": 0}, "on_each_pair's_order": {"agree": 1, "disagree": 0}, "mean_difference": -0.095, "mean_absolute_difference_as_percent_of_the_mean_size": 3.3, "mean_absolute_difference_in_changes_between_members_as_percent_of_their_mean_size": 55.6}, "rev-vdW-DF2 against r²SCAN+rVV10": {"on_each_member's_sign": {"agree": 2, "disagree": 0}, "on_each_pair's_order": {"agree": 1, "disagree": 0}, "mean_difference": -0.345, "mean_absolute_difference_as_percent_of_the_mean_size": 11.9, "mean_absolute_difference_in_changes_between_members_as_percent_of_their_mean_size": 188.9}, "RPBE against r²SCAN+rVV10": {"on_each_member's_sign": {"agree": 2, "disagree": 0}, "on_each_pair's_order": {"agree": 1, "disagree": 0}, "mean_difference": -0.655, "mean_absolute_difference_as_percent_of_the_mean_size": 22.5, "mean_absolute_difference_in_changes_between_members_as_percent_of_their_mean_size": 188.9}}}, {"quantity": "the reaction energy, in eV", "methods_and_checks": ["Plane-wave PAW DFT on slabs in the DFT code, with no zero-point terms. A learned potential proposed the structures, r²SCAN+rVV10 converged them, and any other method is a single point on those. This sort of step missed our check against measurements. Against 6 measured barriers to the desorption of H₂ from Si, Ge and diamond, and of HCl and HBr from Ge, with zero-point terms added and the lowest of our mechanisms for each, r²SCAN+rVV10 was off by 0.33 eV on average (15% of their mean size), and too high in 4. On the same structures the error was 0.34 eV (15%) in HSE06-D3(BJ), 0.43 eV (19%) in rev-vdW-DF2, 0.49 eV (21%) in RPBE. Of 8 differences over 0.3 eV between those cases, r²SCAN+rVV10 had the right sign in 8, and was off by 0.63 eV (39%) on average. Most of the references rest on desorption peaks with an assumed prefactor, and are uncertain by about 15%. The largest misses, on diamond, are each for one mechanism. RPBE has no dispersion term, so can put a state that dispersion binds, as it does a large adsorbed molecule, far too high. The methods' agreement is therefore also counted without it."], "members": [{"member": "at neighbouring atoms of two dimers in one row (Si–Cl and Si–H)", "note": "Its own record lists a doubt.", "r²SCAN+rVV10": 2.86, "HSE06-D3(BJ)": 2.74, "rev-vdW-DF2": 2.43, "RPBE": 2.12}, {"member": "at the two atoms of one dimer (Si–Cl and Si–H)", "r²SCAN+rVV10": 2.95, "HSE06-D3(BJ)": 2.88, "rev-vdW-DF2": 2.69, "RPBE": 2.38}], "agreement": {"margin": 0.03, "all methods but RPBE": {"on_each_member's_sign": {"agree": 2, "disagree": 0}, "on_each_pair's_order": {"agree": 1, "disagree": 0}}, "all methods": {"on_each_member's_sign": {"agree": 2, "disagree": 0}, "on_each_pair's_order": {"agree": 1, "disagree": 0}}, "HSE06-D3(BJ) against r²SCAN+rVV10": {"on_each_member's_sign": {"agree": 2, "disagree": 0}, "on_each_pair's_order": {"agree": 1, "disagree": 0}, "mean_difference": -0.095, "mean_absolute_difference_as_percent_of_the_mean_size": 3.3, "mean_absolute_difference_in_changes_between_members_as_percent_of_their_mean_size": 55.6}, "rev-vdW-DF2 against r²SCAN+rVV10": {"on_each_member's_sign": {"agree": 2, "disagree": 0}, "on_each_pair's_order": {"agree": 1, "disagree": 0}, "mean_difference": -0.345, "mean_absolute_difference_as_percent_of_the_mean_size": 11.9, "mean_absolute_difference_in_changes_between_members_as_percent_of_their_mean_size": 188.9}, "RPBE against r²SCAN+rVV10": {"on_each_member's_sign": {"agree": 2, "disagree": 0}, "on_each_pair's_order": {"agree": 1, "disagree": 0}, "mean_difference": -0.655, "mean_absolute_difference_as_percent_of_the_mean_size": 22.5, "mean_absolute_difference_in_changes_between_members_as_percent_of_their_mean_size": 188.9}}}]}